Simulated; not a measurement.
{"fragment": "CH2C(CH)C(CH2)CH2", "formula": "C6H7", "face": "CsCl-type RuSi(110)", "about": "Part of a network of reactions for the thermal atomic layer deposition of RuSi on itself. The slab was cut from the crystal at rev-vdW-DF2's lattice (a = 2.931 Å), and is 6.3 Å thick, with its lowest 50% of atoms held and Ru and Si outermost. In rev-vdW-DF2 it had the lowest surface energy of 8 endings of 5 low-index faces that aren't polar, each in its smallest cell, at chemical potentials midway between those of the film's equilibria with its two neighbouring solids. In rev-vdW-DF2's tests of this slab with Cl, CO and an adatom, a finer k-mesh than the energies' moved an energy of adsorption by up to 0.03 eV (1.5%), a wider cell (where the site was the same) by 0.02 eV (1.1%), and more held layers by 0.04 eV (2.2%), where the percentages are of those energies' mean size. The film is taken to be this form of the crystal, though it may grow in another, or be amorphous.", "method": "Plane-wave PAW DFT. rev-vdW-DF2 made the structures and vibrations, from starts that learned potentials proposed, and r²SCAN+rVV10, optB88-vdW and RPBE are single points on those structures. optB88-vdW is close kin to rev-vdW-DF2, so their agreement shows little, and RPBE has no dispersion, so it binds large fragments too weakly. A star marks what is adsorbed. Each fragment is alone in its cell on a clean face, where a film that grows is crowded and rough. Energies are electronic, with no zero-point energy unless they say so. The slab is Ru32Si32, with its lowest 32 atoms held, in a cell of 0.97 nm² by 22.5 Å, with a dipole correction. Its k-mesh is 2×2 shifted for structures and 3×3 for energies, which are extrapolated from a Gaussian smearing of 0.2 eV. Each energy had a search for lower electronic states. rev-vdW-DF2's also tested for a magnet, and the other methods have spin only where it found one. Free molecules and solids were relaxed in rev-vdW-DF2 too, in cells and meshes of their own, and each method has one cutoff for them and the slab. Atoms count as bonded within 1.22 times the sum of their covalent radii plus 0.1 Å, and hollows of different stacking aren't told apart. Wavenumbers are with the slab held still, so by the reduced mass the stretch of a bond to one of its atoms is too low, by up to about half where that atom is much the lighter.", "search": "The learned potential PET-MAD relaxed 112 starts, which were made by docking it at random sites. It then tried 96 changes to the lowest. Another learned potential relaxed 144 more starts. DFT relaxed 5 of the proposed structures.", "known_errors": ["Against 9 binding energies of H, O and small molecules on Ru, Rh and Ir, derived from measurements, the mean absolute error was 0.33 eV (29% of the mean size) in rev-vdW-DF2, 0.49 (43%) in r²SCAN+rVV10, 0.33 (29%) in optB88-vdW and 0.29 (25%) in RPBE. In rev-vdW-DF2, all of them were too strong. RPBE's error is mostly that of NH₃ and two alkanes, which it binds too weakly or not at all. In rev-vdW-DF2, 7 differences between them of over 0.2 eV (0.61 on average) were 25% off, and 100% had the right sign. So rev-vdW-DF2 missed our pass mark (0.2 eV and 25%, with differences under 50% off and 85% right in sign). Trends between faces are barely tested. No measured case had a halogen, a precursor or a large ligand, or was on Mo or a compound.", "A random 75 early fragments were searched again, about three times as hard and from another seed. In rev-vdW-DF2 that found a state over 0.1 eV lower (3% of a mean formation energy) in 6 of them, by at most 0.8 eV. The larger ones among them had had about 50 to 65 starts on PET-MAD, where later ones have 112."], "first_starts_that_became_something_else_on_PET-MAD": {"cyclo[C(C(CH)(CH2))CH2CH2]*": 3, "[CH2][C]1[CH]2[CH2][C]12[CH2]*": 2, "cyclo[C(C(CH2)2)CH2CH]*": 2, "CH2C(CH2)CHCCH2*": 1}, "formation_energy_eV": {"reaction": "6 CH4(g) → CH2C(CH)C(CH2)CH2* + 8.5 H2(g)", "rev-vdW-DF2": 6.52, "r²SCAN+rVV10": 7.18, "optB88-vdW": 6.69, "RPBE": 9.02, "range": "2.50 eV, 34% of their mean size (0.66 eV without RPBE)", "signs": "agree"}, "in_rev-vdW-DF2": {"bonded": "C to 1 Ru and 1 Si; C to 1 Ru (×4); C to 1 Si", "bonds_to_the_slab_Å": {"C1–Si(s)": [1.86], "C1–Ru(s)": [2.22], "C3–Ru(s)": [2.29], "C4–Si(s)": [2.02], "C7–Ru(s)": [2.22], "C8–Ru(s)": [2.25], "C11–Ru(s)": [2.24]}, "own_bonds_Å": {"C1–C3": 1.45, "C3–C4": 1.47, "C3–C7": 1.46, "C7–C8": 1.43, "C7–C11": 1.48}, "bader_charge_e": -1.59, "bader_charges_e": {"C1": -0.86, "C3": -0.07, "C4": -0.54, "C7": -0.06, "C8": -0.14, "C11": -0.15}, "work_function_eV": {"clean": 5.14, "with_it": 4.23}, "d_band_centre_of_the_bonded_atoms_when_clean_eV": -1.33, "largest_move_of_a_slab_atom_Å": 0.36, "wavenumbers_cm-1": "148 195 227 329 335 347 382 407 466 497 523 627 662 670 672 728 764 788 905 936 957 988 1004 1011 1073 1162 1230 1313 1331 1374 1430 1451 2705 2929 2998 3019 3030 3056 3097", "poses_and_their_eV_above_it_on_the_structures_mesh": [["C to 2 Ru and 1 Si; H to 1 Ru; C to 1 Ru (×3)", -0.02], ["C to 1 Ru and 1 Si; C to 1 Ru (×4); C to 1 Si", 0.0], ["C to 1 Ru and 1 Si (×2); C to 1 Ru (×3); C to 1 Si", 0.24]], "structure_Å": "C1 0.00 0.00 1.39; H2 -0.05 -0.91 2.02; C3 0.68 1.19 1.87; C4 0.02 2.50 1.73; H5 -1.08 2.43 1.90; H6 0.42 3.30 2.37; C7 2.10 1.11 2.17; C8 2.62 -0.23 2.23; H9 3.69 -0.35 2.41; H10 2.01 -1.03 2.65; C11 2.97 2.30 2.16; H12 2.50 3.19 2.60; H13 3.94 2.12 2.63; Si(s) -1.13 0.31 -0.05; Ru(s) 1.83 0.20 0.16; Si(s) 0.82 2.82 -0.09; Ru(s) 3.30 2.67 -0.02"}, "run_times": ["a search for a fragment's poses with the learned potential PET-MAD (77 atoms): 368 s on 16 vCPUs (AMD EPYC).", "relaxations with a learned potential, and not DFT (77 atoms): 14 s on one shared H100.", "rev-vdW-DF2 relaxation of a slab, 6 runs (64 to 77 atoms): 22 to 130 s each on 16 vCPUs (AMD EPYC, Intel Xeon).", "rev-vdW-DF2 single point on a slab, with a search for lower electronic states, 4 runs (64 to 77 atoms): 13 to 278 s each on 16 vCPUs (AMD EPYC).", "r²SCAN+rVV10 single point on a slab, with a search for lower electronic states, 2 runs (64 to 77 atoms): 57 to 174 s each on 16 vCPUs (AMD EPYC, Intel Xeon).", "optB88-vdW single point on a slab, with a search for lower electronic states, 2 runs (64 to 77 atoms): 25 to 37 s each on 16 vCPUs (AMD EPYC).", "RPBE single point on a slab, with a search for lower electronic states, 2 runs (64 to 77 atoms): 15 to 82 s each on 16 vCPUs (AMD EPYC, Intel Xeon).", "rev-vdW-DF2 force constants of an adsorbate by finite differences in the DFT code, 3 runs (77 atoms): 240 to 685 s each on 16 vCPUs (AMD EPYC, Intel Xeon)."]}